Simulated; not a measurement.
{"formula": "Mn2Rh9Pd", "space_group": "P4/mmm", "property": "electric field gradients and quadrupole couplings", "method": {"name": "r²SCAN", "program": "our DFT code", "known_error": "In our tests on 74 crystals, none a known magnet or with a U, 83 quadrupole couplings lay typically 10% from the measured ones, but small ones can be far off, and in four salts with nearly degenerate d orbitals Fe's Mössbauer splittings were mostly 1.6 to 3 times too large."}, "notes": ["The gradients are for atoms at rest. Vzz is the tensor's principal value of largest size. A coupling is the size of eQVzz/h, for the isotope's tabulated quadrupole moment Q (Stone, IAEA, INDC(NDS)-0833, 2021). A site's number counts its element's sites in the structure's order.", "The gradient at Pd is what is left of large parts that cancel. In our repeats of gradients over 0.3 × 10²¹ V/m² that passed our other checks, our DFT code's and VASP's sizes differed by over a quarter at 3 of 36 sites of Pd and 12 of 55 of Pt.", "The gradients are those of the magnetic state, whose order, uneven filling of the orbitals or slight distortion can give a site a gradient or an asymmetry that the structure's symmetry forbids. Where it makes a site's atoms differ, the largest is given. An NQR line leaves out the hyperfine field of that order, which would split it.", "The remaining notes are on the crystal's structure and ground state.", "r²SCAN can give a metal moments that are too large, or that the real one lacks, and can choose the wrong order."], "caution": "Some of these results are doubtful; see the notes after them.", "values": {"sites": {"Mn": {"Vzz_1e21_V_per_m2": -0.63, "asymmetry": 0.0, "Vzz_axis": "along c", "isotope": "55Mn", "quadrupole_coupling_size_MHz": 5.02, "highest_NQR_line_MHz": 1.51}, "Rh1": {"Vzz_1e21_V_per_m2": 1.53, "asymmetry": 0.0}, "Rh2": {"Vzz_1e21_V_per_m2": -0.64, "asymmetry": 0.54}, "Rh3": {"Vzz_1e21_V_per_m2": -1.59, "asymmetry": 0.0}, "Rh4": {"Vzz_1e21_V_per_m2": 0.43, "asymmetry": 0.63}, "Pd": {"Vzz_1e21_V_per_m2": -0.03}}}, "structure": {"cell": {"a": 3.803, "c": 11.462}, "sites": [["Mn", "2g", 0, 0, 0.3336], ["Rh", "1c", 0.5, 0.5, 0], ["Rh", "2e", 0, 0.5, 0.5], ["Rh", "2h", 0.5, 0.5, 0.3347], ["Rh", "4i", 0, 0.5, 0.1692], ["Pd", "1a", 0, 0, 0]], "relaxed_in": "r²SCAN", "starting_structure": "a calculated one from the Alexandria database"}, "ground_state": {"method": "r²SCAN", "program": "our DFT code", "energy_above_hull_meV_per_atom": 66, "magnetic_order": "antiferromagnetic"}, "notes_on_the_results": {"notes": ["By Löwdin's projections, Mn's d orbitals hold 5.50 electrons, and dxy + dx²−y² − (dxz + dyz)/2 − dz² is −0.03, with z along the axis of Vzz. These counts move charge from anions to cations, so they compare only between sites with like neighbours, and to about 0.03 electron. A positive imbalance makes Vzz more positive, but uneven p orbitals, which aren't counted, often outweigh it.", "At Rh1, Rh2, Rh3, Rh4 and Pd, a coarser mesh of k-points may change the gradient by up to a quarter, or by 0.04 × 10²¹ V/m² where it is small.", "At Pd the asymmetry comes out as 0.00, and 105Pd's coupling and highest NQR line as 0.443 and 0.133 MHz. Only Vzz is given as a value, and it shows only that the gradient is near zero, since in a metal so small a one may be mostly the k-mesh's noise."]}, "run_times": {"this_property": ["Our DFT code, r²SCAN single point with electric field gradients, 2 runs (24 atoms, spin-polarised): 69 s (324 k-points) and 1.8 min (576 k-points) on 16 vCPUs (Intel Xeon).", "Our DFT code, r²SCAN single point (24 atoms, 324 k-points, spin-polarised): 38 s on 16 vCPUs (AMD EPYC).", "Together these used 57 vCPU-minutes."]}}